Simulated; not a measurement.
{"formula": "Mn3Cr3V2O16", "space_group": "P1", "property": "Bader charges", "method": {"name": "r²SCAN+U (U = 1.7 eV on Mn, 1 eV on Cr and 1 eV on V), with Bader's analysis of the density", "program": "our DFT code", "known_error": "In our tests on over 100 crystals, our DFT code's and VASP's mean charges of an element differed by 0.01 e in the median, and by about 0.3 e at most, in perchlorates, where our DFT code's match a calculation with all the electrons."}, "notes": ["Sites are numbered by element in the order of the structure's list, and are given only where an element's atoms differ by 0.05 e or more.", "A Bader charge is not an oxidation state: in a salt it's usually smaller, and in an alloy it also counts how the atoms share the space.", "Our own script averages the atoms' charges, and gives any maximum of the density on a bond between two like atoms of a non-metal or metalloid to those atoms.", "The remaining notes are on the crystal's structure and ground state.", "In our tests on oxides, the gap in r²SCAN with a U missed measured ones by 0.5 eV on average, and was about as often too wide as too narrow.", "r²SCAN+U can choose the wrong magnetic order, or give one to a crystal that really has none."], "values": {"mean_charges_e": {"Mn": 1.98, "Cr": 1.95, "V": 2.37, "O": -1.03}, "charges_of_unlike_sites_e": {"Cr1": 2.04, "Cr2": 1.91, "Cr3": 1.9, "O1": -1.06, "O2": -1.07, "O3": -1.03, "O4": -1.07, "O5": -1.01, "O6": -1.01, "O7": -1.01, "O8": -0.96, "O9": -1.06, "O10": -1.03, "O11": -1.07, "O12": -1.04, "O13": -1.0, "O14": -1.07, "O15": -1.04, "O16": -1.0}, "mean_basin_volumes_Å3": {"Mn": 6.9, "Cr": 7.4, "V": 6.4, "O": 12.2}}, "structure": {"cell": {"a": 5.753, "b": 5.76, "c": 8.729, "alpha": 89.15, "beta": 89.69, "gamma": 60.43}, "sites": [["Mn", "1a", 0, 0, 0], ["Mn", "1a", 0.1724, 0.1834, 0.5055], ["Mn", "1a", 0.6616, 0.1825, 0.5049], ["Cr", "1a", 0.0135, 0.505, 0.0155], ["Cr", "1a", 0.4909, 0.5141, 0.9985], ["Cr", "1a", 0.6622, 0.6924, 0.5028], ["V", "1a", 0.1661, 0.6904, 0.2945], ["V", "1a", 0.5014, 0.0072, 0.7931], ["O", "1a", 0.0049, 0.0076, 0.3866], ["O", "1a", 0.0087, 0.5279, 0.3871], ["O", "1a", 0.1493, 0.6821, 0.8907], ["O", "1a", 0.1859, 0.1667, 0.888], ["O", "1a", 0.3003, 0.8273, 0.1258], ["O", "1a", 0.3029, 0.3942, 0.1348], ["O", "1a", 0.3478, 0.8825, 0.6303], ["O", "1a", 0.3535, 0.3101, 0.6263], ["O", "1a", 0.4815, 0.5282, 0.3841], ["O", "1a", 0.4916, 0.033, 0.3923], ["O", "1a", 0.6579, 0.1695, 0.8855], ["O", "1a", 0.6581, 0.6973, 0.8836], ["O", "1a", 0.7834, 0.8832, 0.6294], ["O", "1a", 0.8358, 0.3433, 0.6035], ["O", "1a", 0.8378, 0.34, 0.0945], ["O", "1a", 0.8757, 0.8253, 0.1307]], "relaxed_in": "r²SCAN+U (U = 1.7 eV on Mn, 1 eV on Cr and 1 eV on V)", "starting_structure": "a calculated one from the Alexandria database"}, "ground_state": {"method": "r²SCAN+U", "program": "our DFT code", "energy_above_hull_meV_per_atom": 99, "magnetic_order": "ferromagnetic"}, "run_times": {"this_property": ["Our DFT code, r²SCAN+U single point with Bader charges (24 atoms, 196 k-points, spin-polarised): 3.4 min on 16 vCPUs (AMD EPYC)."]}}